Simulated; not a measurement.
{"formula": "LaAl(BO3)2", "space_group": "R-3", "property": "lattice thermal conductivity", "of": {"temperature_K": 300}, "method": {"name": "the phonons' Boltzmann equation with three-phonon, four-phonon and isotope scattering, and wave-like tunnelling between branches, on forces from r²SCAN", "program": "The DFT code, phono3py 4.13 and FourPhonon 1.3, with our own scripts for the force constants", "known_error": "In our test of r²SCAN near 300 K on 44 crystals that are bonded in three dimensions, it lay typically 13% above single crystals' measured values and 50% above polycrystals', and one in ten was off by a factor of 2."}, "notes": ["The crystal is taken as perfectly ordered, and any mixing of its elements on one kind of site, as in a solid solution, would usually lower the conductivity, and greatly if their masses differ widely.", "The conductivity is a mean over directions, for the perfect lattice as it is at 0 K, whether or not that survives to this temperature.", "The force constants were fitted to the forces in 142 randomly displaced supercells, with Born charges found by perturbation theory with r²SCAN.", "The strongest bonds set the cubic forces' share, which says little of a loosely held atom.", "The carriers' medians are weighted by the heat that each mode carries, and that of the free path needn't be the product of the other two. These medians follow whichever modes still carry the heat, so more scattering can raise them.", "Branches are counted from the lowest at each wavevector.", "The phonons' mesh has 1,089 wavevectors, and a listed mode's share of the heat is that of all its equivalent wavevectors together. The modes nearest Γ also stand for the longer waves that the mesh misses, so their shares, and those of the lowest frequencies, depend on the mesh.", "Tunnelling between branches is in the conductivity, and is left out of the shares of the heat and of the medians.", "Wavevectors q are in the reciprocal axes of the conventional cell.", "The remaining notes are on the crystal's structure and ground state.", "The gap in r²SCAN is typically 20 to 30% too narrow, by our tests."], "values": {"conductivity_W_per_m_K": 5.5, "conductivity_by_axis_W_per_m_K": {"a": 6.3, "b": 6.3, "c": 3.8}, "isotopically_pure_conductivity_W_per_m_K": 5.5, "conductivity_in_100_nm_grains_W_per_m_K": 4.2, "conductivity_by_axis_within_one_100_nm_grain_W_per_m_K": {"a": 5.0, "b": 5.0, "c": 2.7}, "frequency_below_which_heat_is_carried_in_100_nm_grains_cm-1": {"50%": 97, "90%": 347}, "percent_of_heat_by_the_lowest_three_branches_in_100_nm_grains": 52, "lattice_thermal_diffusivity_mm2_per_s": 2.3, "isochoric_heat_capacity_MJ_per_m3_K": 2.43, "heat_carriers": {"median_free_path_nm": 10, "median_speed_km_per_s": 3.3, "median_lifetime_ps": 4.0, "percent_of_heat_capacity_that_carries_half_the_heat": 1.8}, "frequency_below_which_heat_is_carried_cm-1": {"50%": 71, "90%": 325}, "percent_of_heat_by_frequency_cm-1": {"0 to 50": 24, "50 to 100": 38, "100 to 150": 7, "150 to 200": 9, "200 to 250": 6, "250 to 300": 4, "300 to 350": 4, "350 to 400": 2, "over 400": 5}, "percent_of_heat_by_branch": {"1": 20, "2": 22, "3": 21, "4": 6, "5": 5, "6": 5, "7 to 30": 21}, "modes_that_carry_the_most_heat": [{"branch": 3, "at": "q = (1/11, 0, 0)", "equivalent_wavevectors": 6, "frequency_cm-1": 62, "speed_km_per_s": 7.9, "lifetime_ps": 18, "percent_of_heat": 8.8}, {"branch": 2, "at": "q = (1/11, 0, 0)", "equivalent_wavevectors": 6, "frequency_cm-1": 37, "speed_km_per_s": 4.8, "lifetime_ps": 20, "percent_of_heat": 3.6}, {"branch": 3, "at": "q = (0, 0, 1/3)", "equivalent_wavevectors": 2, "frequency_cm-1": 43, "speed_km_per_s": 6.1, "lifetime_ps": 34, "percent_of_heat": 3.4}, {"branch": 2, "at": "q = (0, 1/11, 1/3)", "equivalent_wavevectors": 6, "frequency_cm-1": 42, "speed_km_per_s": 5.3, "lifetime_ps": 16, "percent_of_heat": 3.1}, {"branch": 2, "at": "q = (1/11, 0, 1/3)", "equivalent_wavevectors": 6, "frequency_cm-1": 37, "speed_km_per_s": 3.9, "lifetime_ps": 29, "percent_of_heat": 3.0}, {"branch": 3, "at": "q = (1/11, 0, 1/3)", "equivalent_wavevectors": 6, "frequency_cm-1": 73, "speed_km_per_s": 6.5, "lifetime_ps": 8.1, "percent_of_heat": 2.3}, {"branch": 1, "at": "q = (1/11, 0, 1/3)", "equivalent_wavevectors": 6, "frequency_cm-1": 31, "speed_km_per_s": 4.3, "lifetime_ps": 18, "percent_of_heat": 2.3}, {"branch": 3, "at": "q = (0, 1/11, 1/3)", "equivalent_wavevectors": 6, "frequency_cm-1": 67, "speed_km_per_s": 6.3, "lifetime_ps": 8.4, "percent_of_heat": 2.2}], "heat_capacity_weighted_anharmonic_linewidth_percent_of_frequency": 2.4, "cubic_forces_at_classical_thermal_displacements_percent_of_harmonic": 13, "four_phonon_percent_of_heat_carrying_phonons_scattering": 11, "tunnelling_percent_of_conductivity": 8}, "structure": {"cell": {"a": 4.804, "c": 15.83}, "sites": [["La", "3a", 0, 0, 0], ["Al", "3b", 0, 0, 0.5], ["B", "6c", 0, 0, 0.2341], ["O", "18f", 0.0205, 0.4199, 0.9046]], "relaxed_in": "r²SCAN", "starting_structure": "a calculated one from the Alexandria database"}, "ground_state": {"method": "r²SCAN", "program": "dft", "energy_above_hull_meV_per_atom": 10, "magnetic_order": "none"}, "notes_on_the_results": {"notes": ["The conductivity would be 12% higher without four-phonon scattering, and 1% lower in the relaxation-time approximation.", "Our own correction for the longest sound waves, which phono3py's mesh samples poorly, gives 12% of the conductivity.", "The grains' walls are taken to scatter every phonon. The conductivity in grains includes 0.42 W/(m K) of tunnelling, which was calculated again with the walls' scattering added to the modes' widths. The values by axis within one grain include tunnelling.", "Tunnelling isn't calculated again for the mean values without four-phonon scattering and with one isotope of each element, but is held at 0.43 W/(m K).", "By the fitted force constants, the lowest optical mode at Γ is 110 cm⁻¹, moving the atoms mostly perpendicular to c, with 47% of its kinetic energy on La and 41% on O; and the lowest mode of the waves that double the cell, at q = (0, 1/2, 1), is 38 cm⁻¹, moving the atoms mostly perpendicular to c, with 68% of its kinetic energy on La and 25% on O. Under 40 cm⁻¹ the fit can be off by tens of cm⁻¹, and can hide a weak instability. A mode can be low because its atoms are heavy, so these shares needn't show which atom is held most loosely.", "A separate calculation of its harmonic spectrum, by frozen waves, found no imaginary mode at its own wavevectors."]}, "run_times": {"this_property": ["Drawing of randomly displaced supercells: 1 s on 4 vCPUs (AMD EPYC).", "r²SCAN single point, 140 runs: from 6 s (30 atoms, 6 k-points) to 20 s (50 atoms, 2×2×2 k-mesh) on 4 vCPUs (AMD EPYC), summing to 31 min.", "r²SCAN single point, 6 runs (50 atoms, 12 k-points): 6 to 12 s each on 16 vCPUs (AMD EPYC), summing to 58 s.", "r²SCAN DFPT permittivity and Born charges with their ground state (10 atoms, 98 k-points, further k-points of its own for the field's response): 7 s on 16 vCPUs (AMD EPYC).", "phono3py and FourPhonon, phonon Boltzmann transport with three-phonon scattering and randomly sampled four-phonon processes, after a fit of force constants to given forces (10 atoms, 1,089 three-phonon q-points): 4.4 min on 16 vCPUs (AMD EPYC).", "Together these used 3.5 vCPU-hours."]}}